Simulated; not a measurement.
{"formula": "NiTeS2", "space_group": "R-3m", "property": "Bader charges", "method": {"name": "r²SCAN, with Bader's analysis of the density", "program": "our DFT code", "known_error": "In our tests on over 100 crystals, our DFT code's and VASP's mean charges of an element differed by 0.01 e in the median, and by about 0.3 e at most, in perchlorates, where our DFT code's match a calculation with all the electrons."}, "notes": ["A Bader charge is not an oxidation state: in a salt it's usually smaller, and in an alloy it also counts how the atoms share the space.", "Our own script averages the atoms' charges, and gives any maximum of the density on a bond between two like atoms of a non-metal or metalloid to those atoms.", "Electrons between the atoms, as in an electride, count as an atom's unless the density has a maximum there.", "The values leave out spin–orbit coupling.", "The remaining notes are on the crystal's structure and ground state.", "Without a U, r²SCAN can turn an insulating sulfide or selenide with moments into a metal, as r²SCAN did GaV₄S₈ in our tests, though most such metals had no gap in HSE06 either.", "r²SCAN can give a metal moments that are too large, or that the real one lacks, and can choose the wrong order."], "structure": {"cell": {"a": 3.481, "c": 22.796}, "sites": [["Ni", "3a", 0, 0, 0], ["Te", "3b", 0, 0, 0.5], ["S", "6c", 0, 0, 0.3855]], "relaxed_in": "r²SCAN", "starting_structure": "a calculated one from the Alexandria database"}, "values": {"mean_charges_e": {"Ni": 0.8, "Te": 0.41, "S": -0.6}, "mean_basin_volumes_Å3": {"Ni": 9.8, "Te": 28.5, "S": 20.7}}, "ground_state": {"method": "r²SCAN", "program": "our DFT code", "energy_above_hull_meV_per_atom": 120, "magnetic_order": "antiferromagnetic"}, "run_times": {"this_property": ["Our DFT code, r²SCAN single point with Bader charges (8 atoms, 1,600 k-points, spin-polarised): 92 s on 16 vCPUs (AMD EPYC)."]}}